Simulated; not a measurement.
{"formula": "Cu2HgGeSeS3", "space_group": "Cm", "property": "point defect", "of": {"defect": "S on Se's site"}, "method": {"name": "r²SCAN supercell at one k-point, searched from several starting structures in PBEsol, corrected for its size, and set against HSE06's band edges", "program": "VASP 6.6.1, with our DFT code for the band edges and the permittivity, and pydefect 0.10.1 for the correction"}, "notes": ["Charges from +2 to −2 were calculated, in a supercell of 48 atoms whose images lie 10.3 Å apart. There, at one mean-value k-point, away from Γ, VASP relaxed 16 defect structures with PBEsol, and then, with r²SCAN, the best at each charge that the defect held. A relaxation stops, often at its first step in the second functional, once it is predicted to gain under 4 meV more in the first or 8 meV in the second, and that gain is counted. One that runs out of steps may have up to 50 meV left. The size correction (after Kumagai and Oba) uses a static permittivity of 12.9 to 16.3 by axis, from our DFT code's perturbation theory with r²SCAN. That functional gives this crystal a direct gap of only 0.24 eV, so the permittivity is a rough one, from a coarse k-mesh that avoids the points of high symmetry.", "An electron that might trap itself beside it wasn't sought. Only the nearest neighbours are listed, so longer bonds may be left out.", "The remaining notes are on the crystal's structure and ground state.", "r²SCAN puts Cu's and Ag's filled d levels too high, so such a compound's gap is typically 0.6 to 1.1 eV too narrow, and can close."], "caution": "Some of these results are doubtful; see the notes after them.", "values": {"host_band_gap_eV": 0.94, "stable_charges": [0], "transition_levels": [], "formation_energy_with_fermi_level_at_valence_band_top_eV": {"0": -0.08}, "formation_energy_with_fermi_level_in_mid_gap_eV": -0.08, "growth_for_these_energies": {"favours_the_defect": "most", "chemical_potentials_from_elements_at_0_K_eV": {"S": -0.6, "Se": -0.52}, "in_equilibrium_with": ["the phases into which the crystal would decompose, in its place", "elemental Ge", "elemental Hg", "solid GeS₂ from the Materials Project", "solid HgSe from the Materials Project"]}, "opposite_growth": {"chemical_potentials_from_elements_at_0_K_eV": {"S": -0.6, "Se": -0.51}, "in_equilibrium_with": ["the phases into which the crystal would decompose, in its place", "solid GeS₂ from the Materials Project", "solid HgSe from the Materials Project", "solid Hg₂GeSe₄ from the Materials Project"], "adds_to_formation_energy_eV": 0.01}}, "structure": {"cell": {"a": 7.894, "b": 7.877, "c": 6.596, "beta": 126.21}, "sites": [["Cu", "4b", 0, 0.2351, 0], ["Hg", "2a", 0.4911, 0, 0.4839], ["Ge", "2a", 0.9815, 0, 0.4806], ["Se", "2a", 0.3548, 0, 0.7649], ["S", "2a", 0.8938, 0, 0.7505], ["S", "4b", 0.3546, 0.2751, 0.2156]], "relaxed_in": "r²SCAN", "starting_structure": "a calculated one from the Open Quantum Materials Database"}, "ground_state": {"method": "r²SCAN", "program": "our DFT code", "energy_above_hull_meV_per_atom": 24, "magnetic_order": "none"}, "notes_on_the_results": {"notes": ["Aligned by the mean electrostatic potential, HSE06's valence-band top lies 0.58 eV below r²SCAN's, and its conduction-band bottom 0.12 eV above r²SCAN's, whose gap is 0.24 eV with the supercell's settings. These values leave out spin–orbit coupling, which hardly changes the ground state's gap. Unless it is said below, a deep level stays put while those edges move, so its depth changes by that edge's shift.", "The defect is neutral at every Fermi level, with no level in the gap.", "At a charge of 0, it has 1 Ge at 2.28 Å, 2 Cu at 2.31 Å and 1 Hg at 2.57 Å, where Se had 1 Ge at 2.38 Å, 2 Cu at 2.44 Å and 1 Hg at 2.64 Å.", "These energies put the crystal 24 meV per atom above its competing phases of other formulas, which is within the functional's error, so it is taken as level with them, which narrows the chemical potentials' range or fixes them.", "With the Fermi level at the valence-band top, the formation energy is 3.90 eV at a charge of −2. By these runs that charge is never stable, and in a larger cell the defect may not keep it.", "When neutral it costs about nothing, so it mixes freely with the host."], "on_the_method": {"known_error": "This sort of defect wasn't checked systematically, but donors' levels deeper than 0.1 eV were 0.4 eV from measured ones on average, and anion vacancies' 0.6 eV; formation energies were 0.5 eV off for Schottky and Frenkel pairs, nearly all in halides, and a like calculation of neutral oxygen vacancies was 0.8 eV off."}}, "run_times": {"this_property": ["Our DFT code, r²SCAN single point (8 atoms, 60 k-points): 10 s on 4 vCPUs (AMD EPYC).", "Our DFT code, HSE06 single point with band energies, 2 runs (8 atoms, 100 k-points): 84 s (bands at 3 k-points) and 1.8 min (bands at 5 k-points) on 16 vCPUs (AMD EPYC).", "Our DFT code, HSE06 single point (8 atoms, 100 k-points): 56 s on 16 vCPUs (AMD EPYC).", "Our DFT code, r²SCAN single point with band energies (8 atoms, 128 k-points, bands at 4 k-points): 15 s on 4 vCPUs (AMD EPYC).", "Our DFT code, r²SCAN DFPT permittivity and Born charges with their ground state (8 atoms, 60 k-points): 2.8 min on 16 vCPUs (AMD EPYC).", "Our DFT code, r²SCAN DFPT Γ-point phonons with their ground state (8 atoms, 60 k-points): 13 min on 16 vCPUs (AMD EPYC).", "pydefect, finite-size charge corrections, 14 runs: 2 to 3 s each on 4 vCPUs, summing to 31 s.", "Its runs, timed or not, include those on the perfect crystal, and any on an element, but not those behind its hull of competing phases."]}}